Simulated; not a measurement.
{"formula": "La2BiO5", "space_group": "C2", "property": "piezoelectric response", "method": {"name": "r²SCAN, from the Berry phases and stresses of strained cells, the Born charges and the vibrations at Γ, at 0 K", "program": "dft", "known_error": "In our tests of r²SCAN on three crystals like wurtzite, d₃₃ was 2 to 20% from the measured one, and a soft crystal's coefficients, or those whose electrons' and atoms' parts largely cancel, can be much further off."}, "notes": ["The coefficients are the independent ones of one domain, in Voigt's notation, with x along a and y in the plane of a and b. e is for a held strain, and d for a free crystal. Both change sign in the inverted crystal.", "The values leave out spin–orbit coupling.", "The remaining notes are on the crystal's structure and ground state.", "The gap in r²SCAN is typically 20 to 30% too narrow, by our tests."], "caution": "Some of these results are doubtful; see the notes after them.", "structure": {"cell": {"a": 5.684, "b": 17.007, "c": 5.613, "beta": 93.78}, "sites": [["La", "2a", 0, 0, 0], ["La", "2a", 0, 0.3247, 0], ["La", "2a", 0, 0.6618, 0], ["La", "2b", 0, 0.1633, 0.5], ["Bi", "2b", 0, 0.5115, 0.5], ["Bi", "2b", 0, 0.8074, 0.5], ["O", "4c", 0.1604, 0.4259, 0.7336], ["O", "4c", 0.2351, 0.7451, 0.2615], ["O", "4c", 0.2383, 0.585, 0.7373], ["O", "4c", 0.248, 0.5518, 0.2616], ["O", "4c", 0.2495, 0.2531, 0.2448]], "relaxed_in": "r²SCAN", "starting_structure": "a calculated one from the Materials Project"}, "values": {"largest_longitudinal_e_C_per_m2": 0.6, "largest_longitudinal_d_pC_per_N": 7.4, "largest_shear_d_pC_per_N": null, "size_of_hydrostatic_d_pC_per_N": 1.9, "largest_longitudinal_g_mV_m_per_N": 55.2, "largest_thickness_coupling_k2_percent": 2.3, "largest_shear_thickness_coupling_k2_percent": 1.7, "largest_clamped_film_e31f_C_per_m2": 0.52, "largest_harvesting_figure_GPa": 2.2, "e_C_per_m2": {"e14": -0.08, "e16": -0.24, "e21": 0.21, "e22": -0.6, "e23": 0.22, "e25": -0.03, "e34": -0.1, "e36": 0.19}, "d_pC_per_N": null, "elastic_constants_GPa": {"C11": 186, "C12": 58.6, "C13": 56.9, "C22": 129, "C23": 57.2, "C33": 197, "C44": 24.1, "C55": 42.0, "C66": 27.3, "C15": -4.2, "C25": -2.1, "C35": -10.5, "C46": -14.5}}, "ground_state": {"method": "r²SCAN", "program": "dft", "energy_above_hull_meV_per_atom": 109, "magnetic_order": "none"}, "notes_on_the_results": {"notes": ["Strain coefficients, for a free crystal, as calculated but too unsure to count: d₁₄ = −12.7, d₁₆ = −15.7, d₂₁ = 2.6, d₂₂ = −6.8, d₂₃ = 2.3, d₂₅ = −0.1, d₃₄ = −0.2 and d₃₆ = 6.8 pC/N.", "The longitudinal e is largest in size along b, at −0.60 C/m². Of that, −0.01 comes from the electrons with the atoms held, and −0.59 from the atoms' shifts.", "A plate's most nearly longitudinal thickness vibration has a coupling k² of up to 2.3%, with the plate's normal along b. Along it, the static permittivity with the cell held is 13.4, and the stiffness against stretching is 129 GPa. A shear thickness vibration's k² is up to 1.7%, with the normal along (x, y, z) = (−0.47, 0.74, 0.48). Its motion is along (x, y, z) = (0.29, 0.74, −0.61), with an e of 0.34 C/m² in size and a stiffness at zero field of 46.5 GPa. The static permittivity along that normal is 16.6.", "In a film that its substrate holds in the plane, the transverse coefficient e₃₁,f, which is the charge on its faces for a stretch in the plane, is up to 0.52 C/m² in size, with the film's normal along b. With that normal, e₃₁,f is +0.52 C/m² for a stretch along (x, y, z) = (0.73, 0.00, −0.69), against +0.45 for one across that. Of the +0.52, −0.01 comes from the electrons with the atoms held, and +0.53 from the atoms' shifts, to which the vibration at 292 cm⁻¹ (90% O, by kinetic energy) gives +0.43. The harvesting figure e₃₁,f²/ε is up to 2.2 GPa, with the normal along b, where the film's relative permittivity is 13.7.", "The strain coefficients d are too unsure to count one by one, since together they would change by more than a quarter with C₁₁, C₂₂, … C₆₆ each 1 GPa stiffer and the vibrations stiffer by their likely error. Most of that change comes from the vibrations, the lowest of which is at 56 cm⁻¹. So stiffened, the largest shear coefficient would be 13.2 pC/N. The largest longitudinal d is less sensitive, and is 7.4 pC/N in size, with the field along (x, y, z) = (0.57, 0.82, 0.11). A plate's largest voltage coefficient g is less sensitive, and is 55.2 mV m/N in size, with the field along b. The hydrostatic coefficient, which is the polarisation that an equal pressure on all sides gives, is less sensitive, and is 1.9 pC/N in size. For a field along the polar axis, in whichever sense gives the larger result, the least of the three principal strain coefficients is −2.6 pC/N.", "Those oversensitive figures came out as follows: the largest shear coefficient 18.0 pC/N.", "The remaining notes are on the crystal's structure and ground state.", "The crystal's relaxation began in space group P1 with 16 atoms in the primitive cell, and ended within 0.03 Å of the higher symmetry of space group C2."]}, "run_times": {"this_property": ["r²SCAN DFPT Γ-point phonons, permittivity and Born charges with their ground state (16 atoms, 60 k-points, further k-points of its own for the field's response): 3.0 min on 16 vCPUs (Intel Xeon).", "r²SCAN single point with Berry-phase polarisation, 13 runs (16 atoms, 144 k-points): 19 to 35 s each on 16 vCPUs (Intel Xeon), summing to 5.8 min.", "Together these used 2.3 vCPU-hours."]}}